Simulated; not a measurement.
{"formula": "Na2CoFeF8", "space_group": "Cmmm", "property": "relaxed structure and formation energy", "method": {"name": "r²SCAN+U (U = 2.3 eV on Co and 2.5 eV on Fe)", "program": "dft", "known_error": "On oxides and halides with a U in our tests, it missed measured formation enthalpies by 0.03 eV per atom and volumes by 1% on average. Its competing phases and elements may have used any of our builds. Put on one zero, their energies agreed within 0.13 meV per atom in nine of ten, but about one magnetic run in fifty ended in another state."}, "notes": ["A learned potential took the relaxation's first steps, and DFT finished it. No distortion of lower symmetry was looked for, except any that an order of spins or orbitals brings, so the crystal may be unstable against one.", "The hull is built from a list of measured and predicted phases of these elements, in the same method. Most of those were relaxed by a learned potential and then loosely by DFT, which in a few left the potential's cell as it was.", "The energies of the metals with a U, and of O₂, F₂ and Cl₂, each have a shift that is fitted to measured formation enthalpies.", "In our tests on fluorides of Cr and Co, the method favoured the metal's higher valence by about 0.2 eV per metal atom, which bears on the energy above the hull.", "A label such as F1 counts that element's sites, in the structure's order.", "The formation energy is relative to bcc Na, Co's fitted energy, Fe's fitted energy and F₂'s fitted energy.", "Our list of phases has no other structure of this formula, so none was compared.", "In our tests on five chlorides and bromides, the gap in r²SCAN with a U was up to 1.5 eV too narrow. We have tested no fluoride, whose gap may be several eV too narrow.", "r²SCAN+U can choose the wrong magnetic order, or give one to a crystal that really has none."], "caution": "Some of these results are doubtful; see the notes after them.", "values": {"formation_energy_eV_per_atom": -2.615, "energy_above_hull_meV_per_atom": 24, "band_gap_eV": 2.05, "gap_is_direct": false, "least_direct_gap_eV": 2.09, "density_g_per_cm3": 3.41, "volume_Å3_per_atom": 12.7, "magnetic_order": "ferrimagnetic", "kind_of_order_is_decided_in_this_method": false, "net_moment_μB_per_formula_unit": 1.0, "dimensions_of_bonding": 3, "is_polar": false, "nearest_neighbours_Å": {"Co–F": 1.81, "Fe–F": 1.87, "Na–F": 2.2}, "neighbours": {"Na": "6 F (2 at 2.20, 2 at 2.25 and 2 at 2.30 Å) [NaF₆ octahedron]", "Co": "6 F (2 at 1.81 and 4 at 2.01 Å) [CoF₆ octahedron, uneven bonds, angles 77 to 103°]", "Fe": "6 F (2 at 1.87 and 4 at 2.01 Å) [FeF₆ octahedron, angles 77 to 103°]", "F1": "1 Co at 1.81 Å and 2 Na at 2.25 Å", "F2": "1 Fe at 1.87 Å and 2 Na at 2.20 Å", "F3": "1 Co at 2.01 Å, 1 Fe at 2.01 Å (Co–F–Fe 103°) and 1 Na at 2.30 Å"}, "shortest_distances_of_other_pairs_Å": {"Na–Na": 3.12, "Co–Fe": 3.13, "Na–Fe": 3.77, "Na–Co": 3.77}, "lowest_mixture_of_other_formulas": [{"formula": "NaCoF4", "space_group": "P2_1/c", "share_of_atoms": 0.5, "formation_energy_eV_per_atom": -2.486, "structure_is_by_analogy": true}, {"formula": "NaFeF4", "space_group": "P2_1/c", "share_of_atoms": 0.5, "formation_energy_eV_per_atom": -2.79}], "energy_above_that_mixture_meV_per_atom": 24}, "structure": {"cell": {"a": 6.854, "b": 7.104, "c": 6.257}, "sites": [["Na", "4k", 0, 0, 0.2504], ["Co", "2b", 0.5, 0, 0], ["Fe", "2c", 0.5, 0, 0.5], ["F", "4g", 0.2354, 0, 0], ["F", "4h", 0.227, 0, 0.5], ["F", "8n", 0, 0.3234, 0.25]], "relaxed_in": "r²SCAN+U (U = 2.3 eV on Co and 2.5 eV on Fe)", "before_relaxation": {"source": "a calculated one from the Alexandria database", "space_group": "Cmmm", "cell": {"a": 6.963, "b": 7.272, "c": 6.316}, "sites": [["Na", "4k", 0, 0, 0.2507], ["Co", "2b", 0.5, 0, 0], ["Fe", "2c", 0.5, 0, 0.5], ["F", "4g", 0.2379, 0, 0], ["F", "4h", 0.2285, 0, 0.5], ["F", "8n", 0, 0.3246, 0.2503]]}}, "notes_on_the_results": {"notes": ["Through its 6 F, Na shares edges with 2 Na, and corners with 4 Co and 4 Fe. Through its 6 F, Co shares edges with 2 Fe, and corners with 8 Na. Through its 6 F, Fe shares edges with 2 Co, and corners with 8 Na.", "The magnetic order is undecided, since the lowest states are too close to rank with confidence.", "The gap depends on the order: in r²SCAN+U and on the same k-points, another state, with opposed spins and no net moment, has a gap that is 0.09 eV wider.", "Occupations of the d shells' natural orbitals, out of 1 for each spin, with U = 2.3 eV on Co and 2.5 eV on Fe: Co, majority 1.00 × 2, 0.99 × 3 and minority 1.00, 0.31, 0.16, 0.14, 0.13; Fe, majority 0.99 × 5 and minority 0.22, 0.17, 0.09 × 2, 0.05.", "The electrons with a U may settle in several states, and this is the lowest that a search found in this cell.", "The band gap is indirect, from the zone-boundary point k = (0.5, 0.5, 0) to the zone-boundary point k = (0, 1, 0.5). Both edges of the gap belong to the majority spin. The least direct gap within one spin lies at the zone-boundary point k = (0.5, 0.5, 0). Here k is in the reciprocal axes of the conventional cell."]}, "run_times": {"relaxation_and_ground_state": ["The learned potential PET-OMat, first guess at the structure, which DFT may not use (12 atoms): 8 s on 4 vCPUs (AMD EPYC).", "r²SCAN+U single point, 20 runs: from 9 s (12 atoms, 36 k-points, light settings) to 34 s (24 atoms, 32 k-points, spin-polarised, light settings) on 4 vCPUs (Intel Xeon), summing to 6.6 min.", "r²SCAN+U single point (24 atoms, 128 k-points, spin-polarised): 30 s on 16 vCPUs (Intel Xeon).", "r²SCAN+U search for the lowest filling of the orbitals, 3 runs (12 atoms, 3×3×3 k-mesh, spin-polarised, light settings): 12 s to 2.3 min each on 4 vCPUs (Intel Xeon), summing to 3.2 min.", "r²SCAN+U relaxation, 4 runs (spin-polarised): from 10 s (12 atoms, 72 k-points, 6 steps) to 18 s (12 atoms, 72 k-points, 4 steps) on 16 vCPUs (Intel Xeon), summing to 59 s.", "r²SCAN+U single point with band energies, 2 runs (12 atoms, 256 k-points, spin-polarised): 16 s (bands at 16 k-points) and 17 s (bands at 91 k-points) on 16 vCPUs (Intel Xeon).", "Together these used 72 vCPU-minutes."]}}